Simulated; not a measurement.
{"formula": "Mn2Ir9Zn", "space_group": "P4/mmm", "property": "altermagnetism and spin splitting", "method": {"name": "r²SCAN", "program": "dft", "known_error": "Its classing of a given order agreed with a second analysis for all 137 antiferromagnets in our tests, so it is as sure as the calculated order and structure."}, "notes": ["The values leave out spin–orbit coupling.", "The remaining notes are on the crystal's structure and ground state.", "r²SCAN can give a metal moments that are too large, or that the real one lacks, and can choose the wrong order."], "caution": "The crystal's structure or ground state is in some doubt; see the notes after the results.", "values": {"is_altermagnet": false, "largest_spin_moment_within_a_sphere_μB": 3.32}, "structure": {"cell": {"a": 3.829, "c": 11.428}, "sites": [["Mn", "2g", 0, 0, 0.3315], ["Ir", "1c", 0.5, 0.5, 0], ["Ir", "2e", 0, 0.5, 0.5], ["Ir", "2h", 0.5, 0.5, 0.3346], ["Ir", "4i", 0, 0.5, 0.1695], ["Zn", "1a", 0, 0, 0]], "relaxed_in": "r²SCAN", "starting_structure": "a calculated one from the Alexandria database"}, "ground_state": {"method": "r²SCAN", "program": "dft", "energy_above_hull_meV_per_atom": 78, "magnetic_order": "antiferromagnetic"}, "notes_on_the_results": {"notes": ["In the calculated order, spins are opposed in half of the Mn–Mn pairs at 3.83 Å and in none at 3.85 Å. The real crystal's pattern can be another.", "It isn't an altermagnet, since a translation takes one spin's atoms to the other's, which makes the two spins' bands the same at every k-point. None of the orders that were searched is one.", "The remaining notes are on the crystal's structure and ground state.", "In its magnetic order, a distortion strains the crystal by up to 0.3%, which is averaged out in the structure that is given."]}}